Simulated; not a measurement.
{"formula": "TiMnPtGa", "space_group": "F-43m", "property": "magnetic moments under pressure", "method": {"name": "r²SCAN, from cells of slightly less and more volume with the shape and atoms relaxed, at 0 K", "program": "dft", "known_error": "In our tests of r²SCAN on three strongly magnetic metals, the net moment's fall with pressure was within 12% of the measured one in two of them, but three times too small in YFe₂, and in 29 crystals whose d ln m/d ln V was 1 or more, another meta-GGA found no magnetic order in half, and typically differed by a factor of two in the rest."}, "notes": ["The values leave out spin–orbit coupling.", "The remaining notes are on the crystal's structure and ground state.", "r²SCAN can give a metal moments that are too large, or that the real one lacks, and can choose the wrong order."], "caution": "Some of these results are doubtful; see the notes after them.", "structure": {"cell": {"a": 6.173}, "sites": [["Ti", "4a", 0, 0, 0], ["Mn", "4c", 0.25, 0.25, 0.25], ["Pt", "4d", 0.75, 0.75, 0.75], ["Ga", "4b", 0.5, 0.5, 0.5]], "relaxed_in": "r²SCAN", "starting_structure": "a calculated one from the Open Quantum Materials Database"}, "values": {"log_moment_slope_with_log_volume": 0.89, "hydrostatic_bulk_modulus_GPa": 151}, "ground_state": {"method": "r²SCAN", "program": "dft", "energy_above_hull_meV_per_atom": 120, "magnetic_order": "antiferromagnetic"}, "notes_on_the_results": {"notes": ["With 2% less and more volume (steps of 0.02 in ln V), and the shape and atoms relaxed, in the same magnetic order, the pressure changes by +3.16 and −2.88 GPa, which is a bulk modulus of 151 GPa.", "The integral of the spin density's size, which is 1.02 μB per atom, changes by −1.82% when squeezed and by +1.73% when stretched, so d ln m/d ln V is 0.89.", "Its elastic constants didn't settle whether the structure is mechanically stable, and these results are for it with its symmetry kept.", "The remaining notes are on the crystal's structure and ground state.", "In its magnetic order, a distortion strains the crystal by up to 2.7%, which is averaged out in the structure that is given."]}, "run_times": {"this_property": ["r²SCAN relaxation in a fixed cell, 7 runs (8 atoms, 720 k-points, spin-polarised, 1 step): 16 to 22 s each on 16 vCPUs (AMD EPYC), summing to 2.1 min."]}}